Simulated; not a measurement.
{"formula": "Ba2PdPt3Ge4", "space_group": "P-4m2", "property": "optical response and colour of a metal", "method": {"name": "r²SCAN", "program": "dft", "known_error": "In our tests on 21 metals, its reflectance near 633 nm missed the measured one by 4 percentage points in the median, but by 19 to 28 in copper, TiN and AuAl₂, and in an earlier test by 38 in VN."}, "notes": ["The spectrum is that of independent particles, without local fields or spin–orbit coupling. The free electrons' damping isn't calculated, but taken as 0.1 eV. The transitions between bands are smeared by 0.1 eV, and their lifetimes, which would smooth peaks and dips, are left out.", "A reflectance is a flat surface's at normal incidence, and the colour is that of its mirror reflection in daylight. They and ε are means over polarisations. The film is free-standing and has that mean ε, and the sunlight is AM1.5G. The sphere is far smaller than the wavelength, and a value for a range is a mean over photon energy.", "The lowest plasmon is taken as the first energy at which ε₁ rises through zero with an ε₂ under 2, or under 5 if that zero is sharp. The strongest peak of energy loss can lie far higher. Over 8 eV ε₁ often grazes zero, so the plasmon can be many eV wide, and another zero could have counted. Its energy hasn't been tested against measurement."], "structure": {"cell": {"a": 4.535, "c": 10.163}, "sites": [["Ba", "2g", 0, 0.5, 0.2535], ["Pd", "1a", 0, 0, 0], ["Pt", "1b", 0.5, 0.5, 0], ["Pt", "2g", 0, 0.5, 0.6193], ["Ge", "1c", 0.5, 0.5, 0.5], ["Ge", "1d", 0, 0, 0.5], ["Ge", "2g", 0, 0.5, 0.8807]], "relaxed_in": "r²SCAN", "starting_structure": "a calculated one from the Alexandria database"}, "values": {"unscreened_plasma_energy_of_free_electrons_eV": 4.18, "least_unscreened_plasma_energy_over_polarisations_eV": 2.65, "polarisation_of_plasmon_and_onset": "across c", "lowest_plasmon_eV": 12.55, "interband_onset_eV": null, "reflectance_percent": {"450 nm": 44, "550 nm": 54, "633 nm": 66, "650 nm": 67}, "permittivity_at_633_nm": {"ε1": -11, "ε2": 13}, "interband_ε2": {"0.5 eV": 56, "0.75 eV": 51, "1 eV": 38, "1.25 eV": 25, "1.5 eV": 21, "2 eV": 11, "3 eV": 6.5, "5 eV": 6.7}, "plasmonic_quality_−ε1/ε2_at_633_nm": 0.84, "colour_CIELAB": {"L*": 79, "a*": 5, "b*": 12, "C*": 13}, "sunlight_absorbed_by_an_opaque_piece_percent": 39, "daylight_through_a_10_nm_film_percent": 41, "width_of_hyperbolic_range_eV": 0.0, "absorption_of_a_small_sphere_in_water_um2_per_um3": {"400 to 700 nm": 29, "700 to 1350 nm": 5.2}, "mean_interband_ε2_from_800_to_2500_nm": 38}, "ground_state": {"method": "r²SCAN", "program": "dft", "energy_above_hull_meV_per_atom": 27, "magnetic_order": "none"}, "notes_on_the_results": {"notes": ["The free electrons' plasma energy is 4.18 eV (4.8 across c and 2.7 along c). The plasmon is given for light polarised across c, where the crystal conducts best. That polarisation's ε₁ first rises through zero at 3.24 eV, but with an ε₂ of 7.3 that is too damped to count as a plasmon. The lowest zero that is sharp, or has little loss, is the plasmon at 12.55 eV.", "Up to 8 eV, the mean ε₂ of the transitions between bands has a local peak of 7.9 at 5.3 eV. For light polarised across c, the ε₂ of the transitions between bands is already over 1 at 0.3 eV, the lowest energy that is looked at, so no onset is given. A clear window, in which it stays under 1 just above the plasmon, is looked for only where the plasmon lies under 5 eV.", "At 633 nm, depending on the polarisation, it reflects 63% across c and 72% along c, a contrast of 9 points.", "Between 0.5 and 5 eV, a small sphere of it in water absorbs with its most prominent peak at 2.76 eV, where its cross-section for each volume is 43 μm² per μm³ and ε is −2.0 + 4.2i for the polarisation that absorbs most. The sphere's plasmon needs ε₁ near −3.5 and a small ε₂.", "From 5.55 eV to 6.39 eV, ε₁ is negative for one polarisation and positive for another, and that is the widest of several such stretches. But to count as hyperbolic it has to be larger in size than ε₂ in both, and no such range is 0.05 eV wide. Within that stretch it comes nearest at 5.76 eV, where ε is 0.94 + 6.9i across c and −0.60 + 7.0i along c."]}, "run_times": {"this_property": ["r²SCAN single point with independent-particle optics (10 atoms, 294 k-points, 147-point k-mesh for the optics, 168 bands, k·p interpolation between the k-points): 1.9 min on 4 vCPUs (AMD EPYC)."]}}